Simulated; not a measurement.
{"formula": "Ru4AgGa5", "space_group": "P4/mmm", "property": "orbital make-up of the electronic states", "method": {"name": "r²SCAN, with Löwdin's projections of the states", "program": "our DFT code", "known_error": "In our tests on 61 crystals, our DFT code and VASP agreed within 0.05 eV on a centre and 1 point on a share nine times in ten, but another choice of orbitals often changes a share by 10 to 60% of itself, and typically moves a centre by 0.1 eV, or by 0.3 for an early metal's d and 0.7 for a metal's p."}, "notes": ["Our DFT code projects the states on free atoms' orbitals, made orthogonal by Löwdin's method, and our own script averages over energy, so counts and shares are approximate.", "A shell's centre is the mean energy of the middle 80% of its filled states, over all its element's atoms, and its marks are the means around their 10% and 90% points. Its count includes its share of the bonds, so a formally empty shell has one too.", "Energies are from the Fermi level, and states are counted down to −12 eV, or −17 for Ga 4s and Ga 4p. A shell may have gaps between its marks, so its centre is a mean and needn't be a level. Weight in a distant band can pull a mark far out, and the centre too.", "Densities of states are of both spins, and are converged to about 5%, except beside narrow peaks and in dips. Those at the Fermi level are averaged over about 0.1 eV, so beside a steep edge they take in its tail.", "The rest of the states lies in shells that aren't named, such as most elements' outer s, or in no orbital, as between the atoms. Most metals' empty p shells aren't projected on, so their neighbours' counts and shares take in part of that weight."], "structure": {"cell": {"a": 3.059, "c": 15.032}, "sites": [["Ru", "2g", 0, 0, 0.2028], ["Ru", "2g", 0, 0, 0.4018], ["Ag", "1a", 0, 0, 0], ["Ga", "1d", 0.5, 0.5, 0.5], ["Ga", "2h", 0.5, 0.5, 0.118], ["Ga", "2h", 0.5, 0.5, 0.3061]], "relaxed_in": "r²SCAN", "starting_structure": "a calculated one from the Alexandria database"}, "values": {"filled_shells": {"Ru 4d": {"electrons_per_atom": 7.5, "centre_eV": -2.13, "lower_mark_eV": -5.1, "upper_mark_eV": -0.5}, "Ag 4d": {"electrons_per_atom": 9.7, "centre_eV": -5.8, "lower_mark_eV": -7.1, "upper_mark_eV": -4.4}, "Ga 4s": {"electrons_per_atom": 1.0, "centre_eV": -7.53, "lower_mark_eV": -9.8, "upper_mark_eV": -4.0}, "Ga 4p": {"electrons_per_atom": 2.1, "centre_eV": -4.14, "lower_mark_eV": -8.2, "upper_mark_eV": -1.2}}, "states_at_the_fermi_level_per_eV_per_atom": 0.63, "mean_states_per_eV_per_atom_in_ranges_from_the_fermi_level": {"−1.5 to 0 eV": 0.9, "−0.3 to 0 eV": 0.68, "0 to 0.3 eV": 0.38, "0 to 1.5 eV": 0.3}, "shares_at_the_fermi_level_percent": {"Ru 4d": 78, "Ga 4p": 12, "Ga 4s": 4, "Ag 4d": 1, "the rest": 4}, "states_at_the_fermi_level_per_eV_per_atom_of_its_element": {"Ru 4d": 1.23, "Ag 4d": 0.06, "Ga 4s": 0.055, "Ga 4p": 0.15}}, "ground_state": {"method": "r²SCAN", "program": "our DFT code", "energy_above_hull_meV_per_atom": 74, "magnetic_order": "none"}, "notes_on_the_results": {"notes": ["Within 1.5 eV of the Fermi level the density of states, per eV and atom and averaged over about 0.1 eV, is highest (1.11) at −0.65 eV. It stays above half of that from −2.12 to +0.03 eV, which reaches beyond those 1.5 eV. Within 1.5 eV of the Fermi level it is lowest (0.21) at +0.95 eV."]}, "run_times": {"this_property": ["Our DFT code, r²SCAN single point with density of states (10 atoms, 432 k-points, 2,205-point k-mesh for the density of states): 16 s on 16 vCPUs (AMD EPYC)."]}}